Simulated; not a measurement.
{"formula": "Cu3Mo2O9", "space_group": "Pnma", "property": "relaxed structure and formation energy", "method": {"name": "r²SCAN", "program": "dft", "known_error": "On oxides and halides in our tests, it missed measured formation enthalpies by 0.07 eV per atom and volumes by 1% on average. Its competing phases and elements may have used one too. Put on one zero, their energies agreed within 0.13 meV per atom in nine of ten, but about one magnetic run in fifty ended in another state."}, "notes": ["The hull is built from a list of measured and predicted phases of these elements, in the same method. Most of those were relaxed by a learned potential and then loosely by DFT, which in a few left the potential's cell as it was.", "In our tests the cohesive energies of 22 transition metals missed by 0.4 eV per atom on average, and a compound carries its elements' errors in proportion.", "A label such as Cu1 counts that element's sites, in the structure's order.", "The formation energy is relative to fcc Cu, bcc Mo and O₂ molecules.", "A real form can lie above another if it is made at high pressure or temperature. DFT can also misrank two forms, as r²SCAN puts rutile above anatase, and hcp Co above bcc.", "r²SCAN can choose the wrong magnetic order, or give one to a crystal that really has none."], "caution": "Some of these results are doubtful; see the notes after them.", "values": {"formation_energy_eV_per_atom": -1.515, "energy_above_hull_meV_per_atom": 10, "cohesive_energy_eV_per_atom": 4.98, "band_gap_eV": 1.21, "gap_is_direct": true, "least_direct_gap_eV": 1.21, "density_g_per_cm3": 4.51, "volume_Å3_per_atom": 13.85, "magnetic_order": "antiferromagnetic", "kind_of_order_is_decided_in_this_method": true, "net_moment_μB_per_formula_unit": 0.0, "dimensions_of_bonding": 3, "is_polar": false, "nearest_neighbours_Å": {"Mo–O": 1.71, "Cu–O": 1.86}, "neighbours": {"Cu1": "6 O (2 at 1.86, 2 at 2.07 and 2 at 2.33 Å) [CuO₆ octahedron, uneven bonds, angles 77 to 103°]", "Cu2": "5 O at 1.88 to 2.11 Å [CuO₅ square pyramid]", "Cu3": "6 O (4 at 1.95 to 1.97 and 2 at 2.38 to 2.57 Å) [CuO₆ octahedron, uneven bonds, angles 77 to 109°]", "Mo1 and Mo2": "4 O at 1.71 to 1.81 Å [MoO₄ tetrahedron]", "O1 and O3": "1 Mo at 1.76 to 1.77 Å and 1 Cu at 1.88 to 1.96 Å (Mo–O–Cu 166 to 172°)", "O2": "4 Cu (2 at 1.86, 1 at 1.93 and 1 at 1.95 Å)", "O4": "1 Mo at 1.71 Å and 1 Cu at 2.38 Å (Mo–O–Cu 158°)", "O5 and O7": "1 Mo at 1.73 to 1.79 Å and 2 Cu (1 at 1.97 to 2.11 and 1 at 2.33 to 2.57 Å)", "O6": "1 Mo at 1.81 Å and 2 Cu at 1.98 and 2.07 Å"}, "shortest_distances_of_other_pairs_Å": {"Cu–Cu": 2.87, "Cu–Mo": 3.47}, "lowest_mixture_of_other_formulas": [{"formula": "CuMoO4", "space_group": "P-1", "share_of_atoms": 0.857, "formation_energy_eV_per_atom": -1.65, "structure_is_from": "the Materials Project"}, {"formula": "CuO", "space_group": "C2/c", "share_of_atoms": 0.143, "formation_energy_eV_per_atom": -0.771, "structure_is_from": "the Materials Project"}], "energy_above_that_mixture_meV_per_atom": 10}, "measured": ["Measured at an unlisted temperature: a = 7.667 Å, b = 6.862 Å and c = 14.608 Å (Acta Crystallographica C, 1997; COD 2006589). The relaxed volume is 0.9% larger. In the measured cell, the relaxed fractional coordinates put every atom within 0.19 Å of its measured place.", "The measured magnetic order is antiferromagnetic, with the spins in chains nearly disordered, at 1.6 K, by neutron diffraction, on a powder (Hase et al., arXiv:1506.08513, 2015).", "The measured ordered moment of its Cu atoms is 0.74 μB, the largest of the copper sites' moments, at 1.6 K, by neutron diffraction, on a powder (Hase et al., arXiv:1506.08513, 2015).", "The measured Néel temperature is 7.9 K, by heat capacity and magnetometry, on a single crystal (Hamasaki et al., arXiv:0803.2787, 2008).", "A real order can be non-collinear, or repeat over a longer distance than any of the few arrangements that are calculated.", "An ordered moment that is measured by neutrons includes the orbital part, and in an antiferromagnet is lowered by zero-point fluctuations of the spins, while a calculated one is the spin within a sphere.", "Measured: volume 13.74 Å³/atom (diffraction)."], "structure": {"cell": {"a": 7.776, "b": 6.836, "c": 14.595}, "sites": [["Cu", "4a", 0, 0, 0], ["Cu", "4c", 0.156, 0.25, 0.1344], ["Cu", "4c", 0.3022, 0.25, 0.9327], ["Mo", "4c", 0.1379, 0.25, 0.3813], ["Mo", "4c", 0.2493, 0.25, 0.6583], ["O", "4c", 0.0435, 0.25, 0.607], ["O", "4c", 0.0932, 0.25, 0.0066], ["O", "4c", 0.176, 0.25, 0.2625], ["O", "4c", 0.2232, 0.25, 0.7749], ["O", "4c", 0.4185, 0.25, 0.0975], ["O", "8d", 0.1279, 0.5373, 0.1231], ["O", "8d", 0.2313, 0.0358, 0.431]], "relaxed_in": "r²SCAN", "before_relaxation": {"source": "a calculated one from the Materials Project", "space_group": "Pna2_1", "cell": {"a": 7.761, "b": 14.881, "c": 6.891}, "sites": [["Cu", "4a", 0.0033, 0.002, 0], ["Cu", "4a", 0.1629, 0.1415, 0.2579], ["Cu", "4a", 0.203, 0.4349, 0.7527], ["Mo", "4a", 0.1538, 0.3859, 0.2516], ["Mo", "4a", 0.238, 0.6659, 0.2517], ["O", "4a", 0.0327, 0.6096, 0.2479], ["O", "4a", 0.0694, 0.5945, 0.7449], ["O", "4a", 0.0889, 0.0146, 0.2519], ["O", "4a", 0.1325, 0.1308, 0.5409], ["O", "4a", 0.1423, 0.134, 0.9715], ["O", "4a", 0.1952, 0.2682, 0.2582], ["O", "4a", 0.2021, 0.7814, 0.2451], ["O", "4a", 0.2452, 0.9362, 0.5366], ["O", "4a", 0.2484, 0.4379, 0.4677]]}}, "notes_on_the_results": {"notes": ["DFT reaches this structure both by itself and after a learned potential has taken the relaxation's first steps. No distortion of lower symmetry was looked for, except any that an order of spins or orbitals brings, so the crystal may be unstable against one.", "The crystal's relaxation began in space group Pna2_1 with 56 atoms in the primitive cell, and ended within 0.03 Å of the higher symmetry of space group Pnma.", "Through its 6 O, Cu1 shares edges with 4 Cu, and corners with 2 Cu (Cu–O–Cu 134°) and 4 Mo. Through its 5 O, Cu2 shares edges with 3 Cu, and corners with 4 Mo. Through its 6 O, Cu3 shares edges with 3 Cu, and corners with 5 Mo. Through its 4 O, Mo1 shares corners with 7 Cu. Through its 4 O, Mo2 shares corners with 6 Cu.", "Another structure of this formula, one from the Materials Project in space group P-1, lies 7 meV per atom below the crystal. That structure has a formation energy of −1.522 eV per atom and 13.4 Å³ per atom, and is listed with 28 atoms in its primitive cell. On its own mesh of k-points, that structure's gap is 1.2 eV in r²SCAN (a full calculation may find another magnetic order, and a gap that differs by about 1 eV). The Materials Project or the COD lists a sample in that space group.", "The relaxed crystal is itself among the listed phases, one from the Materials Project, and the Materials Project or the COD lists a sample in its space group.", "In its magnetic order, a distortion shifts atoms by up to 0.01 Å, which is averaged out in the structure that is given.", "The band gap is direct, at Γ.", "Without a U, the gap in r²SCAN of a compound with moments on an open d shell can be several times too narrow."]}, "run_times": {"relaxation_and_ground_state": ["The learned potential PET-MAD, first guess at the structure, which DFT may not use (56 atoms): 18 s on 4 vCPUs (Intel Xeon).", "r²SCAN single point, 69 runs: from 24 s (56 atoms, 24 k-points, spin-polarised, light settings) to 2.8 min (56 atoms, 60 k-points, spin-polarised) on 16 vCPUs (AMD EPYC), summing to 56 min.", "r²SCAN relaxation, 5 runs (56 atoms, spin-polarised): from 85 s (18 k-points, 7 steps) to 3.7 min (60 k-points, 2 steps) on 16 vCPUs (AMD EPYC), summing to 13 min.", "r²SCAN single point with band energies, 2 runs (56 atoms, 60 k-points, spin-polarised): 3.5 min (bands at 7 k-points) and 4.4 min (bands at 58 k-points) on 16 vCPUs (AMD EPYC).", "Together these used 21 vCPU-hours."]}}